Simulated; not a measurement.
{"what": "The passage of one Ti atom through monolayer 1H-WS₂ with two neighbouring S vacancies in the upper face.", "series": ["Metals through monolayer 1H-WS₂ with two neighbouring S vacancies in the upper face (the metal changes)", "Ti through openings in monolayer 1H-WS₂ (the opening changes)"], "method": "Plane-wave PAW DFT in our DFT code, with a smooth cutoff about 360 eV, Gaussian smearing of 0.01 eV, a dipole correction and a search for lower electronic states at each minimum and top. Structures, and every value that names no other method, are from r²SCAN+rVV10 on Γ alone, at its own lattice constant. The values of HSE06+rVV10, rev-vdW-DF2, RPBE are single points at those structures, and not their own minima or saddles. HSE06's rVV10 has our DFT code's own fitted damping. RPBE has no dispersion. Each value under energies includes the change that r²SCAN+rVV10 gave on a Γ-centred 3×3 k-mesh. The periodic cell is neutral, with one guest, and the sheet free-standing, with no substrate, metal film or field. Energies are static, with no zero-point or thermal terms, and with collinear spin and no spin–orbit coupling.", "search": "The learned potential PET-MAD-S 1.6 proposed the structures: it dropped the atom on up to ten spots of each face (or of one, where they're alike) and put it at 16 random places in the sheet, all within 2.3 Å of the defect's middle, and relaxed 14 ways through, of which 2 had their minima relaxed in DFT. The minima and tops given here were then relaxed in r²SCAN+rVV10, with every atom free and the cell fixed, the tops by a climbing elastic band. The atom was also dropped into the widest channel in r²SCAN+rVV10 itself. The path is the lowest over all those hops, which may be joined through copies by symmetry. Hops that looked far lower than the highest weren't climbed. No path was tried on which the atom stays behind in place of one of the sheet's, so a lower route may exist.", "lab_check": "The barriers are unchecked, as we found no measured one for a metal's passage through a known opening. Against related measurements, mostly on supported sheets or bulk crystals, r²SCAN+rVV10 missed two of our marks. Taking a top under the free atom's energy plus 0.3 eV as passable, it gave 4 of 5 reported outcomes (3 of them inferred with DFT's help), but not the only one that was blocked, Au at bilayer silica. For K on graphene it gave a binding 46% (0.46 eV) stronger, and a height just over 7% lower, than those on graphite, against marks of 25% and 7%. It met our marks on 6 bond lengths in graphene's holes (1.2% off on average; 4 are EXAFS fits of N-doped carbon powders) and on adatoms' sites and magnetism (5 of 6 right, but not Co's site).", "known_errors": "The search can miss a lower path or minimum. A second one, with other random starts and twice the effort, moved 5 of 58 random cases' barriers by over 0.1 eV: one down by 0.4 eV (53%), and four up by 8 to 14%. Another learned potential led DFT to a barrier over 0.1 eV lower in 2 of 27 (by 4 to 5%), and to such a deeper minimum in 1 of 28 (by 7% of its binding). Cells about twice as large moved 10 barriers by 0.05 eV on average (1.5% of their mean, but 45% of the smallest), and their binding energies by up to 7%, though the cases that depend most on the k-mesh weren't among them. In 4 cases VASP, on the same structures, differed by up to 0.02 eV in the barrier (at most 8%) and up to 0.13 eV in the binding energy (29% of that one).", "definitions": "A minimum counts if the guest has pulled none of the sheet's atoms from its place and lies within 3.1 Å of the defect's axis, or else only where no other was found. A landing is the lowest such one that an atom dropped from that side relaxed into, which can lie within the sheet, or at which the proposed paths stopped at over 2.1 Å from the middle on that side, if the way from there has the same top. A barrier is the path's top over that landing, so it leaves out the energy to get away again afterwards. The binding energy is the free atom's and the empty sheet's, less that of the deepest minimum that counts, which needn't lie on the path. A height is over the sheet's middle plane, as that lies about the atom. The solid metal is hcp Ti.", "empty_sheet": {"cell": "W27S52", "unstrained_lattice_constant_A": 3.17, "faces_are_alike": false, "widest_straight_channel_radius_to_the_nuclei_A": 1.66, "cell_moment_muB": {"r²SCAN+rVV10": 0.0, "HSE06+rVV10": 0.0, "rev-vdW-DF2": 0.0, "RPBE": 0.0}, "highest_filled_and_lowest_empty_level_from_the_upper_vacuum_eV": {"r²SCAN+rVV10": [-5.89, -4.6], "HSE06+rVV10": [-6.15, -4.44]}, "about": "This is the lowest form that was found from starts near the plain cut. One whose atoms have hopped to other sites could be lower.", "largest_move_as_the_opening_relaxed_A": 0.27}, "free_atom_moment_muB": {"r²SCAN+rVV10": 4.0, "HSE06+rVV10": 2.0, "rev-vdW-DF2": 3.47, "RPBE": 3.67}, "energies": {"barrier_from_above_eV": {"r²SCAN+rVV10": 4.01, "HSE06+rVV10": 4.08, "rev-vdW-DF2": 3.88, "RPBE": 4.19}, "barrier_from_below_eV": {"r²SCAN+rVV10": 1.81, "HSE06+rVV10": 2.07, "rev-vdW-DF2": 1.42, "RPBE": 1.85}, "binding_energy_eV": {"r²SCAN+rVV10": 4.99, "HSE06+rVV10": 4.86, "rev-vdW-DF2": 5.39, "RPBE": 4.63}, "top_over_the_free_atom_eV": {"r²SCAN+rVV10": -0.98, "HSE06+rVV10": -0.78, "rev-vdW-DF2": -1.51, "RPBE": -0.45}, "deepest_minimum_over_the_solid_metal_eV": {"r²SCAN+rVV10": -0.12}, "top_over_the_solid_metal_eV": {"r²SCAN+rVV10": 3.89}, "deepest_minimum_over_an_adatom_on_the_perfect_sheet_eV": {"r²SCAN+rVV10": -3.12, "HSE06+rVV10": -3.21, "rev-vdW-DF2": -3.23, "RPBE": -3.09}, "top_over_an_adatom_on_the_perfect_sheet_eV": {"r²SCAN+rVV10": 0.89, "HSE06+rVV10": 0.87, "rev-vdW-DF2": 0.66, "RPBE": 1.09}}, "agreement": {"barrier_from_above": "The 4 functionals span 0.31 eV (8% of r²SCAN+rVV10's value), and agree on the sign.", "binding_energy": "The 4 functionals span 0.76 eV (15% of r²SCAN+rVV10's value), and agree on the sign.", "top_over_the_free_atom": "The 4 functionals span 1.06 eV (108% of r²SCAN+rVV10's value), and agree on the sign."}, "rates": {"about": "log₁₀ of the passages a second of an atom at the upper landing, by Arrhenius's law with an assumed, and not calculated, attempt frequency of 10¹³ per second. It leaves out getting away on the far side, and the atom's leaving by easier ways.", "at_100_C": {"r²SCAN+rVV10": -41.2, "HSE06+rVV10": -42.1, "rev-vdW-DF2": -39.4, "RPBE": -43.6, "spread_in_decades": 4.2}, "at_400_C": {"r²SCAN+rVV10": -17.0, "HSE06+rVV10": -17.5, "rev-vdW-DF2": -16.0, "RPBE": -18.4, "spread_in_decades": 2.3}}, "landing_from_above": {"height_A": 1.9, "nearest_neighbours_A": {"W": [2.57, 2.64, 2.66], "S": [2.73, 2.85]}, "guest_hirshfeld_moment_muB": 0.0, "guest_bader_charge_e": 1.16, "largest_move_of_a_sheet_atom_A": 0.13, "cell_moment_muB": {"r²SCAN+rVV10": 0.0, "HSE06+rVV10": 0.0, "rev-vdW-DF2": 0.0, "RPBE": 0.0}, "highest_filled_and_lowest_empty_level_from_the_upper_vacuum_eV": {"r²SCAN+rVV10": [-5.42, -4.33], "HSE06+rVV10": [-5.73, -4.12]}}, "landing_from_below": {"height_A": -3.06, "nearest_neighbours_A": {"S": [2.38, 2.38, 2.38], "W": [3.04]}, "guest_hirshfeld_moment_muB": 1.81, "guest_bader_charge_e": 1.3, "largest_move_of_a_sheet_atom_A": 0.16, "cell_moment_muB": {"r²SCAN+rVV10": 2.0, "HSE06+rVV10": 2.0, "rev-vdW-DF2": 2.0, "RPBE": 2.0}, "highest_filled_and_lowest_empty_level_from_the_upper_vacuum_eV": {"r²SCAN+rVV10": [-5.05, -4.59], "HSE06+rVV10": [-5.27, -4.39]}}, "top_of_the_path": {"height_A": 0.32, "nearest_neighbours_A": {"S": [2.36, 2.52, 2.54, 2.7], "W": [2.42, 2.45, 2.76, 2.83]}, "guest_hirshfeld_moment_muB": 0.0, "guest_bader_charge_e": 1.19, "sheet_bonds_opened": ["S–W from 2.37 to 3.90 Å", "S–W from 2.38 to 2.92 Å"], "sheet_bonds_made": ["S–W from 3.99 to 2.82 Å"], "largest_move_of_a_sheet_atom_A": 1.52, "cell_moment_muB": {"r²SCAN+rVV10": 0.0, "HSE06+rVV10": 0.0, "rev-vdW-DF2": 0.0, "RPBE": 0.0}, "highest_filled_and_lowest_empty_level_from_the_upper_vacuum_eV": {"r²SCAN+rVV10": [-5.43, -4.76], "HSE06+rVV10": [-5.73, -4.61]}, "energy_of_bending_the_sheet_alone_eV": 5.58}, "path": {"about": "From above to below, in r²SCAN+rVV10, without the finer mesh. Energies count from the landing from above, and the images' include the smearing's entropy.", "steps": [{"minimum_eV": 0.0, "height_A": 1.9, "nearest_neighbours_A": {"W": [2.57, 2.64, 2.66], "S": [2.73, 2.85]}}, {"hop": "climbed", "top_eV": 3.98, "images_height_A": [1.9, 1.79, 1.2, 0.89, 0.56, 0.32, -0.04, -0.45, -0.67], "images_eV": [0.0, 0.26, 2.47, 3.71, 3.73, 3.98, 3.37, 2.26, 2.1], "images_cell_moment_muB": [0, 0, 0, 0, 0, 0, 0, 0, 0]}, {"minimum_eV": 2.1, "height_A": -0.67, "nearest_neighbours_A": {"S": [2.27, 2.28, 2.4, 2.53], "W": [2.41, 2.86, 2.9, 3.12, 3.28]}}, {"hop": "climbed", "top_eV": 3.4, "images_height_A": [-0.67, -1.05, -1.59, -1.76, -1.66, -1.8, -2.15, -2.59, -2.72], "images_eV": [2.1, 2.37, 2.38, 2.75, 3.2, 3.16, 3.4, 3.1, 2.45], "images_cell_moment_muB": [0.0, 0.0, 0.0, 0.0, 0.0, 0.0, 2.0, 2.0, 2.0]}, {"minimum_eV": 2.45, "height_A": -2.72, "nearest_neighbours_A": {"S": [2.26, 2.26, 2.32], "W": [3.15, 3.16, 3.25]}}, {"hop": "climbed", "top_eV": 2.85, "images_height_A": [-2.72, -3.19, -3.35, -3.17, -3.06], "images_eV": [2.45, 2.7, 2.85, 2.53, 2.2], "images_cell_moment_muB": [2.0, 2.0, 2.0, 2.0, 2.0]}, {"minimum_eV": 2.2, "height_A": -3.06, "nearest_neighbours_A": {"S": [2.38, 2.38, 2.38], "W": [3.04]}}], "crosses_this_far_from_the_axis_A": 1.3, "higher_paths_tops_eV": [4.84]}, "structures": {"about": "Cartesian positions in Å, from r²SCAN+rVV10, of the guest and of 24 of the sheet's atoms about its way.", "cell": [[14.265, 8.236, 0.0], [-14.265, 8.236, 0.0], [0.0, 0.0, 17.0]], "empty": ["W 2.26 -0.50 -0.12", "S 3.82 -1.36 1.51", "S 3.96 -1.36 -1.60", "S -3.84 1.38 1.53", "S -3.96 1.39 -1.59", "W -0.72 -0.42 -0.20", "S 0.77 -1.39 -1.75", "W -2.30 2.25 -0.09", "S -0.82 1.36 -1.75", "S -2.33 4.03 1.52", "S -2.40 4.11 -1.60", "W 0.70 2.21 -0.12", "S 2.15 1.24 1.50", "S 2.37 1.37 -1.62", "W -0.79 5.00 -0.03", "S 0.73 3.99 1.51", "S 0.80 4.10 -1.60", "W -2.32 -3.15 -0.02", "S -0.73 -4.01 1.53", "S -0.77 -4.12 -1.59", "W 0.80 -3.12 -0.10", "W -3.89 -0.43 -0.02", "S -2.17 -1.25 1.49", "S -2.35 -1.36 -1.65"], "landing_from_above": ["Ti -0.77 1.14 1.68", "W 2.27 -0.52 -0.15", "S 3.82 -1.37 1.50", "S 3.99 -1.36 -1.60", "S -3.81 1.37 1.54", "S -4.00 1.35 -1.60", "W -0.71 -0.47 -0.32", "S 0.86 -1.42 -1.84", "W -2.33 2.28 -0.16", "S -0.81 1.38 -1.82", "S -2.32 4.05 1.50", "S -2.39 4.18 -1.64", "W 0.74 2.22 -0.20", "S 2.08 1.19 1.52", "S 2.43 1.33 -1.65", "W -0.80 5.03 -0.06", "S 0.70 3.98 1.48", "S 0.80 4.17 -1.63", "W -2.31 -3.14 -0.02", "S -0.71 -4.00 1.52", "S -0.79 -4.13 -1.61", "W 0.80 -3.12 -0.14", "W -3.90 -0.45 -0.02", "S -2.13 -1.21 1.49", "S -2.43 -1.39 -1.69"], "landing_from_below": ["Ti -0.86 -0.50 -3.18", "W 2.31 -0.37 -0.18", "S 3.81 -1.31 1.48", "S 3.99 -1.35 -1.62", "S -3.86 1.36 1.55", "S -3.98 1.38 -1.59", "W -0.79 -0.46 -0.14", "S 0.81 -1.37 -1.73", "W -2.33 2.19 -0.10", "S -0.78 1.38 -1.73", "S -2.32 3.99 1.52", "S -2.39 4.10 -1.58", "W 0.84 2.19 -0.18", "S 2.23 1.29 1.52", "S 2.46 1.42 -1.71", "W -0.78 4.98 -0.03", "S 0.77 3.96 1.48", "S 0.83 4.13 -1.62", "W -2.35 -3.19 -0.02", "S -0.75 -4.02 1.55", "S -0.80 -4.14 -1.59", "W 0.73 -3.12 -0.10", "W -3.94 -0.44 -0.02", "S -2.22 -1.29 1.52", "S -2.41 -1.39 -1.62"], "top_of_the_path": ["Ti -1.47 0.54 0.39", "W 2.34 -0.51 -0.02", "S 3.88 -1.42 1.55", "S 3.95 -1.37 -1.59", "S -3.76 1.44 1.48", "S -4.05 1.36 -1.64", "W -0.05 -1.44 0.71", "S 0.77 -1.47 -1.50", "W -2.50 2.62 -0.27", "S -0.92 1.52 -1.68", "S -2.41 4.23 1.46", "S -2.44 4.40 -1.79", "W 0.67 2.32 -0.09", "S 2.18 1.33 1.54", "S 2.30 1.36 -1.57", "W -0.83 5.10 -0.10", "S 0.66 4.08 1.51", "S 0.79 4.15 -1.62", "W -2.35 -3.22 0.08", "S -0.66 -4.05 1.58", "S -0.87 -4.18 -1.64", "W 0.92 -3.47 -0.24", "W -4.02 -0.46 0.03", "S -2.31 -1.38 1.78", "S -2.20 -1.25 -1.26"]}, "run_times": ["relaxation with r²SCAN+rVV10 in our DFT code (3 atoms): 5 s on 8 vCPUs (AMD EPYC).", "starting structures, relaxed by the learned potential PET-MAD-S 1.6 (79 atoms): 59 s on 4 vCPUs (AMD EPYC).", "r²SCAN+rVV10 relaxations in our DFT code, with searches for lower electronic states, 27 runs (79 to 80 atoms): 67 to 769 s each on 16 vCPUs (AMD EPYC, Intel Xeon).", "a search for resting places and paths, by the learned potential PET-MAD-S 1.6 (80 atoms): 1,440 s on 8 vCPUs (AMD EPYC).", "r²SCAN+rVV10 climbing elastic band in our DFT code, with a search for lower electronic states at its top, 4 runs (80 atoms): 633 to 1,471 s each on 16 vCPUs (AMD EPYC, Intel Xeon).", "single points in our DFT code, with searches for lower electronic states, by r²SCAN+rVV10, rev-vdW-DF2, RPBE, 5 runs (1 to 80 atoms): 210 to 667 s each on 16 vCPUs (AMD EPYC).", "HSE06+rVV10 single point in our DFT code, started from r²SCAN+rVV10's, with searches for lower electronic states, 4 runs (79 to 80 atoms): 25 to 45 s each on one H200.", "single points in our DFT code, with searches for lower electronic states, by r²SCAN+rVV10 (79 atoms): 175 s on 16 vCPUs (AMD EPYC).", "HSE06+rVV10 single point in our DFT code, started from r²SCAN+rVV10's, with searches for lower electronic states (1 atoms): 19 s on one H100.", "r²SCAN+rVV10 single points of the free atom in our DFT code, from 2 starts of its spin, with searches for lower electronic states (1 atoms): 223 s on 8 vCPUs (Intel Xeon).", "rev-vdW-DF2 single points of the free atom in our DFT code, from 2 starts of its spin, with searches for lower electronic states (1 atoms): 129 s on 8 vCPUs (Intel Xeon).", "RPBE single points of the free atom in our DFT code, from 2 starts of its spin, with searches for lower electronic states (1 atoms): 143 s on 8 vCPUs (Intel Xeon).", "HSE06+rVV10 single points of the free atom in our DFT code, from 2 starts of its spin, with searches for lower electronic states (1 atoms): 151 s on 8 vCPUs (AMD EPYC).", "r²SCAN+rVV10 relaxation of the solid metal in our DFT code (2 atoms): 10 s on 8 vCPUs (AMD EPYC)."]}